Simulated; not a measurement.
{"formula": "Ba2SnO4", "space_group": "I4/mmm", "property": "refractive index and optical absorption", "method": {"name": "r²SCAN by independent particles, moved to HSE06's gap, without excitons, local fields, phonons or spin–orbit coupling", "program": "dft", "known_error": "In our tests on 54 crystals with direct gaps over 1.2 eV, it missed the refractive index measured below the gap by 3% on average, while Abbe numbers were about a quarter too high, and absorption near the edge was often only half the measured."}, "notes": ["The remaining notes are on the crystal's structure and ground state.", "The gap in r²SCAN is typically 20 to 30% too narrow, by our tests."], "structure": {"cell": {"a": 4.159, "c": 13.311}, "sites": [["Ba", "4e", 0, 0, 0.3538], ["Sn", "2a", 0, 0, 0], ["O", "4c", 0, 0.5, 0], ["O", "4e", 0, 0, 0.1552]], "relaxed_in": "r²SCAN", "starting_structure": "a measured one from the Crystallography Open Database"}, "values": {"refractive_index_at_long_wavelengths": 1.94, "electronic_permittivity": 3.78, "refractive_index_at_589_nm": 1.98, "refractive_index_at_589_nm_by_polarisation": {"across c": 1.97, "along c": 2.01}, "birefringence_at_long_wavelengths": 0.039, "birefringence_at_589_nm": 0.043, "abbe_number": 36, "onset_of_direct_absorption_at_1_per_μm_eV": 4.76, "onset_above_band_gap_eV": 0.38, "onset_of_direct_absorption_at_10_per_μm_eV": 5.21, "direct_absorption_at_589_nm_per_μm": 0, "efficiency_of_an_ideal_solar_cell_0.5_μm_thick_by_direct_absorption_percent": 0.0}, "ground_state": {"method": "r²SCAN", "program": "dft", "energy_above_hull_meV_per_atom": 0, "magnetic_order": "none"}, "notes_on_the_results": {"notes": ["Every transition is moved up by 0.93 eV, which makes the least direct gap 4.72 eV, as in HSE06. The band gap in HSE06 is 4.37 eV, and without phonons nothing is absorbed between the two.", "The transition across r²SCAN's least direct gap, at Γ, is allowed: its Kane energy 2|p|²/m is 2.3 eV, as a mean over polarisations (3.4 across c and 0.00 along c). That is summed over the 2 transitions within about 0.03 eV of the lowest.", "The polarisations' onsets lie close together: their spread, from where one reaches 1 per μm to where all do, is 0.02 eV.", "Up to 12 eV, the mean ε₂, smoothed, has peaks of 4.2 at 7.5 eV and 5.6 at 9.3 eV.", "The onsets share the error of HSE06's gap. In our tests on crystals other than halides to which it gave 4 to 6 eV, HSE06 missed 14 measured band gaps by 0.4 eV on average, nearly always too narrow, and 28 edges of absorption by as much, either way."]}, "run_times": {"this_property": ["HSE06 single point with band energies (7 atoms, 75 k-points, bands at 4 k-points): 52 s on 16 vCPUs (Intel Xeon).", "r²SCAN single point with independent-particle optics, 2 runs (7 atoms, 147 k-points): 4 s (1 k-point for the optics, 24 empty bands) and 74 s (35 empty bands) on 4 vCPUs (AMD EPYC).", "Together these used 19 vCPU-minutes."]}}